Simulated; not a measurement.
{"formula": "MnH2Se2O8", "space_group": "P2_1/c", "property": "electric field gradients and quadrupole couplings", "method": {"name": "r²SCAN+U (U = 1.7 eV on Mn)", "program": "dft", "known_error": "In our tests on 74 crystals, none a known magnet or with a U, 83 quadrupole couplings lay typically 10% from the measured ones, but small ones can be far off, and in four salts with nearly degenerate d orbitals Fe's Mössbauer splittings were mostly 1.6 to 3 times too large."}, "notes": ["The gradients are for atoms at rest. Vzz is the tensor's principal value of largest size. A coupling is the size of eQVzz/h, for the isotope's tabulated quadrupole moment Q (Stone, IAEA, INDC(NDS)-0833, 2021). A site's number counts its element's sites in the structure's order.", "The gradients are those of the magnetic state, whose order, uneven filling of the orbitals or slight distortion can give a site a gradient or an asymmetry that the structure's symmetry forbids. Where it makes a site's atoms differ, the largest is given. An NQR line leaves out the hyperfine field of that order, which would split it.", "Our tests had no ²H. Where water or a CH₃, NH₃ or NH₄ group turns, a measured coupling is an average, and can be far smaller.", "The remaining notes are on the crystal's structure and ground state.", "In our tests on oxides of divalent Mn or Ni, the gap in r²SCAN with a U was mostly too narrow, by up to 1.8 eV.", "r²SCAN+U can choose the wrong magnetic order, or give one to a crystal that really has none."], "caution": "Some of these results are doubtful; see the notes after them.", "structure": {"cell": {"a": 6.894, "b": 10.453, "c": 9.908, "beta": 109.96}, "sites": [["Mn", "4e", 0.1342, 0.0278, 0.3031], ["H", "4e", 0.3, 0.037, 0.8989], ["H", "4e", 0.3104, 0.7124, 0.6938], ["Se", "4e", 0.1301, 0.1805, 0.9863], ["Se", "4e", 0.3411, 0.581, 0.1477], ["O", "4e", 0.0722, 0.6325, 0.6496], ["O", "4e", 0.0941, 0.1679, 0.1389], ["O", "4e", 0.1974, 0.6029, 0.9809], ["O", "4e", 0.1997, 0.5263, 0.2399], ["O", "4e", 0.2046, 0.177, 0.4608], ["O", "4e", 0.3267, 0.0757, 0.9963], ["O", "4e", 0.4311, 0.7294, 0.2158], ["O", "4e", 0.4518, 0.5029, 0.8226]], "relaxed_in": "r²SCAN+U (U = 1.7 eV on Mn)", "starting_structure": "a measured one from the Crystallography Open Database"}, "values": {"sites": {"Mn": {"Vzz_1e21_V_per_m2": -1.37, "asymmetry": 0.48, "Vzz_axis": "at 18° to its shortest bond (to O)", "isotope": "55Mn", "quadrupole_coupling_size_MHz": 10.9, "highest_NQR_line_MHz": 3.14}, "H1": {"Vzz_1e21_V_per_m2": 2.71, "asymmetry": 0.19, "isotope": "2H", "quadrupole_coupling_size_MHz": 0.187, "highest_NQR_line_MHz": 0.15}, "H2": {"Vzz_1e21_V_per_m2": 3.1, "asymmetry": 0.17, "isotope": "2H", "quadrupole_coupling_size_MHz": 0.214, "highest_NQR_line_MHz": 0.17}, "Se1": {"Vzz_1e21_V_per_m2": 7.73, "asymmetry": 0.63}, "Se2": {"Vzz_1e21_V_per_m2": 7.06, "asymmetry": 0.41}, "O1": {"Vzz_1e21_V_per_m2": 17.7, "asymmetry": 0.26, "isotope": "17O", "quadrupole_coupling_size_MHz": 10.9, "highest_NQR_line_MHz": 3.24}, "O2": {"Vzz_1e21_V_per_m2": 18.6, "asymmetry": 0.07, "isotope": "17O", "quadrupole_coupling_size_MHz": 11.5, "highest_NQR_line_MHz": 3.45}, "O3": {"Vzz_1e21_V_per_m2": 18.2, "asymmetry": 0.19, "isotope": "17O", "quadrupole_coupling_size_MHz": 11.2, "highest_NQR_line_MHz": 3.35}, "O4": {"Vzz_1e21_V_per_m2": 17.5, "asymmetry": 0.18, "isotope": "17O", "quadrupole_coupling_size_MHz": 10.8, "highest_NQR_line_MHz": 3.22}, "O5": {"Vzz_1e21_V_per_m2": 18.4, "asymmetry": 0.08, "isotope": "17O", "quadrupole_coupling_size_MHz": 11.4, "highest_NQR_line_MHz": 3.42}, "O6": {"Vzz_1e21_V_per_m2": 15.7, "asymmetry": 0.95, "isotope": "17O", "quadrupole_coupling_size_MHz": 9.71, "highest_NQR_line_MHz": 2.59}, "O7": {"Vzz_1e21_V_per_m2": -15.8, "asymmetry": 0.96, "isotope": "17O", "quadrupole_coupling_size_MHz": 9.77, "highest_NQR_line_MHz": 2.6}, "O8": {"Vzz_1e21_V_per_m2": 18.6, "asymmetry": 0.09, "isotope": "17O", "quadrupole_coupling_size_MHz": 11.5, "highest_NQR_line_MHz": 3.46}}}, "ground_state": {"method": "r²SCAN+U", "program": "dft", "energy_above_hull_meV_per_atom": 30, "magnetic_order": "antiferromagnetic"}, "notes_on_the_results": {"notes": ["By Löwdin's projections, Mn's d orbitals hold 5.17 electrons, and dxy + dx²−y² − (dxz + dyz)/2 − dz² is −0.01, with z along the axis of Vzz. These counts move charge from anions to cations, so they compare only between sites with like neighbours, and to about 0.03 electron. A positive imbalance makes Vzz more positive, but uneven p orbitals, which aren't counted, often outweigh it.", "Where the asymmetry is near 1, Vzz's sign and axis say little."]}, "run_times": {"this_property": ["r²SCAN+U single point with electric field gradients (104 atoms, 30 k-points, spin-polarised): 5.0 min on 16 vCPUs (AMD EPYC).", "r²SCAN+U single point (104 atoms, 30 k-points, spin-polarised): 7.1 min on 16 vCPUs (AMD EPYC).", "Together these used 3.2 vCPU-hours."]}}